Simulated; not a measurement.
{"formula": "Fr2IrCl6", "space_group": "Fm-3m", "property": "refractive index and optical absorption", "method": {"name": "r²SCAN+rVV10 by independent particles, moved to HSE06's gap, without excitons, local fields, phonons or spin–orbit coupling", "program": "dft", "known_error": "We have no test on magnets, and in our tests on 54 other crystals with direct gaps over 1.2 eV, it missed the refractive index measured below the gap by 3% on average."}, "notes": ["Spin–orbit coupling, which is left out, may change the gap and this spectrum.", "The onsets share the error of HSE06's gap. In our one test on a magnet of a 4d or 5d metal HSE06's gap was about 2 eV wider than the measured one, and in 44 magnetic insulators of 3d metals it missed by 0.7 eV on average.", "The remaining notes are on the crystal's structure and ground state.", "Nearly all the compounds of Fr from which the hull is built are copies of like elements' compounds, so a missing competing phase is likelier than usual.", "Without a U, the gap in r²SCAN+rVV10 of a compound with moments on an open d shell can be several times too narrow.", "r²SCAN+rVV10 can choose the wrong magnetic order, or give one to a crystal that really has none."], "caution": "Some of these results are doubtful; see the notes after them.", "values": {"refractive_index_at_long_wavelengths": 2.05, "electronic_permittivity": 4.19, "refractive_index_at_589_nm": 1.81, "abbe_number": null, "onset_of_direct_absorption_at_1_per_μm_eV": 1.39, "onset_above_band_gap_eV": 0.08, "onset_of_direct_absorption_at_10_per_μm_eV": 1.45, "direct_absorption_at_589_nm_per_μm": 0, "efficiency_of_an_ideal_solar_cell_0.5_μm_thick_by_direct_absorption_percent": 18.3}, "structure": {"cell": {"a": 10.278}, "sites": [["Fr", "8c", 0.25, 0.25, 0.25], ["Ir", "4a", 0, 0, 0], ["Cl", "24e", 0.2273, 0, 0]], "relaxed_in": "r²SCAN+rVV10", "starting_structure": "a guess, made by putting other elements into another crystal's structure, with its cell estimated from like compounds, by learned potentials and a fit to DFT's volumes"}, "ground_state": {"method": "r²SCAN+rVV10", "program": "dft", "energy_above_hull_meV_per_atom": 0, "magnetic_order": "ferromagnetic", "kind_of_order_is_decided_in_this_method": false}, "notes_on_the_results": {"notes": ["Every transition is moved up by 1.15 eV, which makes the least direct gap 1.39 eV, as in HSE06. The band gap in HSE06 is 1.30 eV, and without phonons nothing is absorbed between the two.", "The transition across r²SCAN+rVV10's least direct gap, at L, is forbidden or nearly so: its Kane energy 2|p|²/m is under 0.01 eV. No transition at that point up to 3.0 eV higher has a mean Kane energy of 1 eV. But absorption is strong just above that gap, so the transition across the least direct gap doesn't describe the edge.", "The polarisations' onsets lie close together: their spread, from where one reaches 1 per μm to where all do, is 0.03 eV.", "Up to 8 eV, the mean ε₂, smoothed by 0.1 eV, has 5 peaks, of which the lowest in energy and the most prominent are 3.8 at 1.6 eV, 2.5 at 3.3 eV, 4.0 at 5.6 eV and 5.4 at 7.1 eV.", "The mean index rises by 0.5537 from 656 to 486 nm, for an Abbe number of 1.5, which doesn't count, since the crystal absorbs at or near those wavelengths.", "The mean indices, the absorption, its onsets and the efficiency are from n and k averaged over the three principal polarisations, whose permittivities are the eigenvalues of the complex tensor. The electronic permittivity is the mean of those eigenvalues in the static limit, and so needn't be the mean index squared.", "Sunlight (AM1.5G) offers 35.7 mA/cm² above the band gap of 1.30 eV, of which a film 500 nm thick on a mirror, with no reflection at its front, absorbs 20.0 by direct transitions. With only the radiative loss of a perfect absorber with that gap, a film's efficiency would be 18.3%. That is as uncertain as the absorption near the edge.", "The shift exceeds the gap that it corrects, so the strength of the absorption near the edge is uncertain. Where that absorption is strong, the index is uncertain too, even at long wavelengths. In a magnet one shift for all transitions is crude, and those within an ion's own shell, which colour many such crystals, are missing. Its magnetic order, with its orbitals, has less symmetry than the given structure, and so adds to any difference between polarisations. Domains, or warmth, would average that part out. If p, d or f levels of Ir form a band edge, spin–orbit coupling mixes them, which can brighten a weak or forbidden transition, though not one that parity forbids.", "The order of its spins splits polarisations that the given structure makes alike, so the spread of the onsets is unsure, and the birefringence may owe something to that order.", "The remaining notes are on the crystal's structure and ground state.", "A distortion to a lower symmetry strains the crystal by up to 0.5%, which is averaged out in the structure that is given.", "The ground state leaves out spin–orbit coupling, which is strong on Ir, and can change or remove the moments, and with them the order and any gap."]}, "run_times": {"this_property": ["HSE06 single point with band energies, 2 runs (9 atoms, 3×3×3 k-mesh, bands at 3 k-points, spin-polarised): 4.2 to 6.4 min each on 16 vCPUs (Intel Xeon).", "PBEsol+U single point, 2 runs (9 atoms, 2×2×2 k-mesh, spin-polarised): 14 to 39 s each on 4 vCPUs (Intel Xeon).", "PBEsol+U single point (9 atoms, 2×2×2 k-mesh, spin-polarised): 7 s on 16 vCPUs (Intel Xeon).", "PBEsol+U search for the lowest filling of the orbitals (9 atoms, 2×2×2 k-mesh, spin-polarised, light settings): 1.9 min on 4 vCPUs (Intel Xeon).", "r²SCAN+rVV10 single point with independent-particle optics, 2 runs (9 atoms, 5×5×5 k-mesh, spin-polarised): 3.5 min (1 k-point for the optics, 18 empty bands) and 12 min (53 empty bands, k·p interpolation between the k-points) on 4 vCPUs (Intel Xeon).", "Together these used 4.1 vCPU-hours."]}}